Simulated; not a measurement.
{"formula": "BaMg2AuGe", "space_group": "I4mm", "property": "orbital make-up of the electronic states", "method": {"name": "r²SCAN, with Löwdin's projections of the states", "program": "our DFT code", "known_error": "In our tests on 61 crystals, our DFT code and VASP agreed within 0.05 eV on a centre and 1 point on a share nine times in ten, but another choice of orbitals often changes a share by 10 to 60% of itself, and typically moves a centre by 0.1 eV, or by 0.3 for an early metal's d and 0.7 for a metal's p."}, "notes": ["Our DFT code projects the states on free atoms' orbitals, made orthogonal by Löwdin's method, and our own script averages over energy, so counts and shares are approximate.", "A shell's centre is the mean energy of the middle 80% of its filled states, over all its element's atoms, and its marks are the means around their 10% and 90% points. Its count includes its share of the bonds, so a formally empty shell has one too.", "Energies are from the Fermi level, and states are counted down to −12 eV, or −17 for Ba 5p, Ge 4s and Ge 4p. A shell may have gaps between its marks, so its centre is a mean and needn't be a level. Weight in a distant band can pull a mark far out, and the centre too.", "Densities of states are of both spins, and are converged to about 5%, except beside narrow peaks and in dips. Those at the Fermi level are averaged over about 0.1 eV, so beside a steep edge they take in its tail.", "The empty d shell of Ba is projected on for the shares, and not for the counts.", "The d shell of Ba is wide enough to take in part of the neighbours' states, so its weight at the Fermi level can be too high.", "These states are calculated without spin–orbit coupling, which would split Au 5d and Ba 5p."], "caution": "Some of these results are doubtful; see the notes after them.", "structure": {"cell": {"a": 4.586, "c": 11.837}, "sites": [["Ba", "2a", 0, 0, 0], ["Mg", "4b", 0, 0.5, 0.242], ["Au", "2a", 0, 0, 0.3785], ["Ge", "2a", 0, 0, 0.6088]], "relaxed_in": "r²SCAN", "starting_structure": "a calculated one from the Open Quantum Materials Database"}, "values": {"filled_shells": {"Ba 5p": {"electrons_per_atom": 6.0, "centre_eV": -13.64, "lower_mark_eV": -13.8, "upper_mark_eV": -13.3}, "Au 5d": {"electrons_per_atom": 9.8, "centre_eV": -4.76, "lower_mark_eV": -5.1, "upper_mark_eV": -4.4}, "Ge 4s": {"electrons_per_atom": 1.8, "centre_eV": -8.08, "lower_mark_eV": -8.8, "upper_mark_eV": -3.8}, "Ge 4p": {"electrons_per_atom": 4.2, "centre_eV": -1.82, "lower_mark_eV": -4.4, "upper_mark_eV": -0.6}}, "states_at_the_fermi_level_per_eV_per_atom": 0.39, "mean_states_per_eV_per_atom_in_ranges_from_the_fermi_level": {"−1.5 to 0 eV": 0.5, "−0.3 to 0 eV": 0.42, "0 to 0.3 eV": 0.38, "0 to 1.5 eV": 0.35}, "shares_at_the_fermi_level_percent": {"Ba 5d": 32, "Ge 4p": 23, "Au 5d": 2, "Ge 4s": 1, "the rest": 41}, "states_at_the_fermi_level_per_eV_per_atom_of_its_element": {"Ba 5d": 0.62, "Au 5d": 0.044, "Ge 4s": 0.027, "Ge 4p": 0.45}}, "ground_state": {"method": "r²SCAN", "program": "our DFT code", "energy_above_hull_meV_per_atom": 14, "magnetic_order": "none"}, "notes_on_the_results": {"notes": ["Within 1.5 eV of the Fermi level the density of states, per eV and atom and averaged over about 0.1 eV, is highest (0.67) at −1.30 eV. It stays above half of that from −1.68 to −0.68 eV, which reaches beyond those 1.5 eV. Within 1.5 eV of the Fermi level it is lowest (0.25) at −0.60 eV.", "The rest of the states lies in shells that aren't named, such as most elements' outer s, or in no orbital, as between the atoms. At the Fermi level it is so large that the named shells are a poor description. Most metals' empty p shells aren't projected on, so their neighbours' counts and shares take in part of that weight."]}, "run_times": {"this_property": ["Our DFT code, r²SCAN single point with density of states, 2 runs (5 atoms, 8×8×8 k-mesh, 15×15×15 k-mesh for the density of states): 45 to 50 s each on 4 vCPUs (AMD EPYC).", "Of these, the runs added for the analysis of the shells (methods run: r²SCAN) used 3.3 vCPU-minutes.", "Of these, the runs added for the analysis of the Fermi level (methods run: r²SCAN) used 3.0 vCPU-minutes.", "A calculation may also rest on runs that weren't added for it."]}}